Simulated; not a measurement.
{"formula": "BaCu2(TeO3)2Cl2", "space_group": "P2_1", "property": "band gap", "method": {"name": "HSE06, without phonons or spin–orbit coupling, but for the values that name the coupling", "program": "dft", "known_error": "In our tests on nine magnetic oxides of copper, HSE06's gap was always wider than the measured one, by 1.4 eV on average."}, "notes": ["Excitations within a partly filled d shell can absorb light far below this gap.", "That is with the moments along c, and is only an estimate, since a magnet's band edges may be other states in the two methods.", "Coordinates of k are in the reciprocal axes of the conventional cell.", "The remaining notes are on the crystal's structure and ground state.", "r²SCAN can choose the wrong magnetic order, or give one to a crystal that really has none."], "structure": {"cell": {"a": 7.449, "b": 7.489, "c": 8.285, "beta": 97.67}, "sites": [["Ba", "2a", 0.1374, 0, 0.0673], ["Cu", "2a", 0.3095, 0.0272, 0.5976], ["Cu", "2a", 0.36, 0.4989, 0.086], ["Te", "2a", 0.1324, 0.3709, 0.3917], ["Te", "2a", 0.342, 0.6515, 0.767], ["Cl", "2a", 0.1104, 0.2578, 0.7616], ["Cl", "2a", 0.4529, 0.7312, 0.379], ["O", "2a", 0.1228, 0.8456, 0.6336], ["O", "2a", 0.1557, 0.3865, 0.1679], ["O", "2a", 0.1847, 0.1253, 0.3988], ["O", "2a", 0.1988, 0.6624, 0.9412], ["O", "2a", 0.4468, 0.886, 0.7677], ["O", "2a", 0.477, 0.068, 0.066]], "relaxed_in": "r²SCAN", "starting_structure": "a calculated one from the Materials Project"}, "values": {"band_gap_eV": 3.38, "gap_type": "direct", "valence_top_at": "zone-boundary point k = (0.5, 0, 0)", "conduction_bottom_at": "zone-boundary point k = (0.5, 0, 0)", "least_direct_gap_eV": 3.38, "band_gap_with_spin_orbit_eV": 3.37, "sizes_of_the_largest_moments_within_atomic_spheres_μB": {"Cu": 0.74}}, "ground_state": {"method": "r²SCAN", "program": "dft", "energy_above_hull_meV_per_atom": 0, "band_gap_eV": 1.31, "band_gap_with_spin_orbit_eV": 1.31, "magnetic_order": "ferrimagnetic"}, "notes_on_the_results": {"notes": ["Both edges belong to the spin of the negative moments.", "The gap with spin–orbit coupling is HSE06's, less the 0.01 eV that the coupling takes from the gap in r²SCAN on this structure.", "The remaining notes are on the crystal's structure and ground state.", "Its opposed Cu moments are equal, as in an antiferromagnet, and it counts as ferrimagnetic only because no symmetry relates their sites."]}, "run_times": {"this_property": ["HSE06 single point with band energies (26 atoms, 3×3×3 k-mesh, bands at 7 k-points, spin-polarised): 4.5 min on 16 vCPUs (AMD EPYC)."]}}